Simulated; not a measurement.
{"formula": "TbSb", "space_group": "Fm-3m", "property": "band gap", "method": {"name": "HSE06, without phonons or spin–orbit coupling", "program": "our DFT code", "known_error": "In our tests HSE06 closed several narrow gaps, of up to 0.3 eV, and an optical one of 0.75 eV. A zero can also be false where the real crystal has a lower symmetry."}, "notes": ["The remaining notes are on the crystal's structure and ground state.", "Tb is calculated as trivalent, with its 4f electrons held in the core, so their moment and levels are left out. Its PAW file is pslibrary's, regenerated with an added f projector that was set by agreement with VASP.", "The ground state's values with spin–orbit coupling are our DFT code's without it, plus the changes that VASP finds in r²SCAN, since our DFT code can't add it with our PAW files that hold 4f electrons in the core."], "values": {"band_gap_eV": 0.0}, "structure": {"cell": {"a": 6.185}, "sites": [["Tb", "4a", 0, 0, 0], ["Sb", "4b", 0.5, 0.5, 0.5]], "relaxed_in": "r²SCAN+rVV10", "starting_structure": "a measured one from the Crystallography Open Database"}, "ground_state": {"method": "r²SCAN+rVV10", "program": "our DFT code", "energy_above_hull_meV_per_atom": 0, "band_gap_eV": 0.0, "band_gap_with_spin_orbit_eV": 0.0, "magnetic_order_without_4f_moments": "none"}, "run_times": {"this_property": ["Our DFT code, HSE06 single point (2 atoms, 6×6×6 k-mesh): 7 s on 16 vCPUs (AMD EPYC)."]}}